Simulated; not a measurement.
{"formula": "CsI", "space_group": "Pm-3m", "property": "an insulator's quasiparticle gap, as photoemission measures it", "method": {"name": "G₀W₀, starting from the crystal as relaxed in r²SCAN+rVV10", "program": "dft", "settings": {"start": "PBE"}, "as_run": ["G₀W₀ from PBE, by the DFT code, on the structure that r²SCAN+rVV10 relaxed in the DFT code, with the screening's full dependence on frequency and without spin–orbit coupling or phonons."], "by_quantity": ["band gap, least direct gap: G₀W₀ from PBE"], "in_general": "One step of many-body perturbation theory corrects a starting functional's band edges for screened exchange and correlation. Excitons, phonons and spin–orbit coupling, which usually lower absorption edges, are left out. Started from r²SCAN it averaged 0.1 eV above 24 simple solids' measured gaps, and started from HSE06 0.3, scattering by 0.2. From r²SCAN, shallow filled d levels left gaps too narrow, by 1.4 eV in CuCl and 0.5 in ZnO, probably partly because our basis is incomplete. The DFT code calculates the quasiparticle levels. Our own scripts extrapolate them in plane waves and k-points, interpolate the corrections onto the crystal's denser bands, and for heavy atoms may estimate spin–orbit coupling from its effect in r²SCAN.", "caveats": ["One step of GW depends on its start. From PBE it usually leaves gaps too narrow, most with shallow filled d levels, or where it more than doubles PBE's gap."]}, "notes": ["G₀W₀ from PBE, by the DFT code, on the structure that r²SCAN+rVV10 relaxed in the DFT code, with the screening's full dependence on frequency and without spin–orbit coupling or phonons."], "structure": {"cell": {"a": 4.537}, "sites": [["Cs", "1a", 0, 0, 0], ["I", "1b", 0.5, 0.5, 0.5]], "relaxed_in": "r²SCAN+rVV10", "starting_structure": "a measured one from the Crystallography Open Database"}, "values": {"band_gap_by_G₀W₀_from_PBE_in_eV": 6.01, "least_direct_gap_by_G₀W₀_from_PBE_in_eV": 6.09, "excess_of_the_least_direct_gap_over_the_band_gap_by_G₀W₀_from_PBE_in_eV": 0.08}, "notes_on_the_results": {"notes": ["Band gap by G₀W₀: 6.01 eV, indirect, from M to Γ. The least direct gap is 6.09 eV, at Γ.", "In PBE, G₀W₀'s two edge states lie 3.96 eV apart. With bare exact exchange in place of PBE's exchange and correlation they would lie 10.8 eV apart, so screening takes back 4.8 eV. The quasiparticles' weights Z are 0.80 at the top and 0.84 at the bottom.", "Convergence: 64 k-points, with the screening and the empty bands cut off at 100 eV, give an unconverged 5.84 eV. Extrapolating the mesh, from 32 and 64 points, changes that by +0.03 eV. Extrapolating the basis, by runs with harder PAW files and cutoffs of up to 400 eV on a coarser mesh, and by a remainder that is fitted to higher cutoffs in small cells, changes it by +0.14 eV. The numerical error is about ±0.06 eV, mostly from the basis.", "Spin–orbit coupling narrows r²SCAN's gap by 0.25 eV."], "on_the_method": {"caveats": ["The numerical error is about ±0.06 eV, mostly from the basis."], "uncertainty_of_the_calculation": {"band gap": "0.06 eV"}}}, "run_times": {"this_calculation": ["G₀W₀@PBE quasiparticle energies with their ground state, 6 runs (2 atoms): from 4 s (4 k-points, 225 bands, 100 eV screening cutoff) to 3.0 min (4 k-points, 1,709 bands, 400 eV screening cutoff) on 4 vCPUs (AMD EPYC), summing to 4.9 min.", "r²SCAN+rVV10 single point with band energies (2 atoms, 5×5×5 k-mesh, bands at 6 k-points): 2 s on 4 vCPUs (Intel Xeon).", "r²SCAN single point, 2 runs (2 atoms): 2 s (5×5×5 k-mesh) and 2 s (500 k-points) on 4 vCPUs (Intel Xeon).", "r²SCAN single point with band energies, 2 runs (2 atoms, 5×5×5 k-mesh): 2 s (bands at 51 k-points) and 2 s (bands at 20 k-points) on 4 vCPUs (Intel Xeon).", "r²SCAN+SOC single point with band energies (2 atoms, 5×5×5 k-mesh, with a search for the band edges over many further k-points): 12 s on 4 vCPUs (Intel Xeon).", "Together these used 21 vCPU-minutes."]}}